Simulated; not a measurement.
{"formula": "CaRh4Ge2", "space_group": "P4_2/mnm", "property": "plasma frequency and Fermi velocity", "method": {"name": "r²SCAN", "program": "The DFT code and BoltzTraP2 26.3.1", "known_error": "In our tests on 28 metals, its plasma frequencies missed the measured ones by 13% in the median and were mostly too high, most of all in the magnets Fe and FeSn, at 1.7 and 2.6 times the measured."}, "notes": ["BoltzTraP2 interpolated the bands from 1530 irreducible k-points. The sums over the Fermi surface are at 300 K, without spin–orbit coupling. The plasma frequency is Drude's, unscreened. All electrons are taken to have one mean free path λ, which isn't calculated. Correlations that make electrons heavier are left out."], "structure": {"cell": {"a": 7.685, "c": 3.851}, "sites": [["Ca", "2a", 0, 0, 0], ["Rh", "8i", 0.1582, 0.5763, 0], ["Ge", "4f", 0.2726, 0.2726, 0]], "relaxed_in": "r²SCAN", "starting_structure": "a calculated one from the Alexandria database"}, "values": {"plasma_frequency_eV": 3.38, "rms_fermi_velocity_1e5_m_per_s": 3.47, "resistivity_times_mean_free_path_1e-16_ohm_m2": 16.6, "lowest_plasma_frequency_eV": 2.77, "highest_plasma_frequency_eV": 4.36, "resistivity_times_mean_free_path_along_best_axis_1e-16_ohm_m2": 10.3, "resistivity_times_mean_free_path_along_worst_axis_1e-16_ohm_m2": 23.7}, "ground_state": {"method": "r²SCAN", "program": "dft", "energy_above_hull_meV_per_atom": 49, "magnetic_order": "none"}, "notes_on_the_results": {"notes": ["The plasma frequency is 2.77 eV in the ab plane and 4.36 along c, with a root mean square of 3.38. On their own k-mesh, these sums have 0.59 states per eV and atom at the Fermi level.", "The resistivity times λ is 23.7 × 10⁻¹⁶ Ω m² in the ab plane and 10.3 along c, with a harmonic mean of 16.6."]}, "run_times": {"this_property": ["r²SCAN single point with band energies, 10 runs (14 atoms, 192 k-points): from 12 s (bands at 48 k-points) to 35 s (bands at 765 k-points) on 16 vCPUs (AMD EPYC), summing to 4.0 min.", "BoltzTraP2, band interpolation and Boltzmann transport, 5 runs (14 atoms, 10 bands): from 4 s (48 irreducible k-points) to 20 s (1,530 irreducible k-points) on 4 vCPUs (AMD EPYC), summing to 38 s.", "Together these used 67 vCPU-minutes."]}}